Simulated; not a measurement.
{"reaction": "Ge(Me-amd)2 → Ge(Me-amd) + Me-amd", "what": "Loss of Me-amd from bis(N,N'-dimethylacetamidinato)germanium as a radical, in the gas", "ligands": {"Me-amd": "N,N'-dimethylacetamidinato"}, "about": "Each species is calculated as one uncharged molecule in vacuum, in its lowest form found, whatever its form in a real solid, liquid or vapour. Molecules are chosen to fill series, and some have never been made.", "series": ["Loss of Me-amd from M(Me-amd)2 as a radical, in the gas", "Loss of X from GeX2 as a radical, in the gas"], "method": {"program": "The DFT code, in Gaussian basis sets, with all electrons and scalar relativity (X2C).", "structures": "Shapes, conformers and spins were searched with the learned potential OrbMol-v2. The lowest few of each spin were then relaxed in PBE0-D3(BJ), which also gave the harmonic vibrations. That used x2c-TZVPPall on C and H, and the energies' basis on other atoms.", "energies": "Single points on those structures, each with a search for lower electronic states, in x2c-TZVPPall (quadruple zeta from K on) with added diffuse functions, and with no counterpoise correction. Open shells are unrestricted, and so is a singlet where that lowers it. Each species has the spin that is lowest in ωB97M-V, which is the main method. ωB97M(2) is a double hybrid.", "CCSD(T)": "On restricted Hartree–Fock orbitals, in x2c-TZVPPall, plus MP2's change on going to x2c-QZVPPall with added diffuse functions. Hf to Hg instead have cc-pwCVTZ-PP and cc-pwCVQZ-PP, with core potentials. The valence is correlated, with any shells just under it, and the rest is frozen. It isn't extrapolated to a complete basis. Where CCSD(T)'s reference wasn't Hartree–Fock's lowest determinant, both runs of MP2 kept that reference, by maximum overlap. ", "thermal_terms": "An ideal gas at 1 bar, of rigid rotors with PBE0-D3(BJ)'s unscaled harmonic vibrations. The entropy of modes under about 100 cm⁻¹ is damped by Grimme's formula. Only one conformer counts, so entropies and free energies of floppy molecules are rough. All the methods share these terms, and the spin–orbit shift.", "charges_and_bond_orders": "Intrinsic charges and spin populations come from the DFT code's own form of intrinsic atomic orbitals, and bond orders are Wiberg–Mayer indices in similar orbitals.", "spin_orbit_coupling": "Only degenerate radicals' first-order lowering is counted, from their PBE0 orbitals, or for a free atom from the DFT code's built-in PBE atom."}, "check_against_measurements": "This reaction counts as unchecked, as the check had too few cases like it. On 36 measured main-group bond enthalpies (nearly all to H, halogens or alkyls, and none of them to Ga or In), ωB97M-V is off by a mean of 10 kJ/mol (3.1%), and passes the marks that were set beforehand.", "check_of_the_search": "Of 139 random reactions that were searched again, with 2.5 times the effort and other random starts, 0 of 263 species and 2 of 32 saddles came out over 4 kJ/mol lower. The largest fall in a barrier was 41 kJ/mol (13%). The reaction enthalpies moved by a mean of 0.1 kJ/mol (0.04%). That leaves out 1 whose repeat hadn't ended.", "doubts": ["Some of these results are doubtful; see the notes after them."], "products_less_reactants": {"enthalpy_at_298_K_kJ_per_mol": {"ωB97M-V": 295.8, "PBE0-D3(BJ)": 282.7, "r²SCAN-D4": 274.3, "ωB97M(2)": 305.8, "CCSD(T)": 296.9}, "agreement": "The 5 values agree on its sign. They span 32 kJ/mol, or 11% of ωB97M-V's.", "its_parts_kJ_per_mol": {"ωB97M-V electronic energy": 307.0, "spin–orbit shift": 0.0, "PBE0-D3(BJ) zero-point energy": -10.2, "heating to 298 K": -1.0}, "PBE0-D3(BJ)_entropy_at_298_K_J_per_mol_K": 193, "ωB97M-V_Gibbs_energy_at_1_bar_kJ_per_mol": {"298 K": 238, "500 K": 195, "700 K": 153}, "D3(BJ)_dispersion's_part_of_PBE0's_value_kJ_per_mol": 18.1}, "the_broken_bond_in_PBE0-D3(BJ)": {"ligand": "Me-amd", "binds": "by 2 of its 2 possible donor atoms", "distances_Å": {"Ge–N": [1.983, 2.244]}, "sum_of_those_bonds'_orders": 1.03, "ligand's_intrinsic_charge_e": -0.28, "ligand's_Bader_charge_e": -0.59, "electronic_energy_to_part_the_unrelaxed_fragments_kJ_per_mol": 346, "their_relaxation_afterwards_kJ_per_mol": {"the rest": -19, "the ligand": -34}}, "ceilings_on_the_rate": {"method": "A rough ceiling, as no path was searched: the equilibrium constant, times the rate at which the two products would rejoin if every collision of hard spheres 5 Å across did so, and at most kT/h. A barrier to rejoining, a change of spin or the need to line up makes the real rate lower, perhaps by powers of ten. It's the forward rate alone, in the high-pressure limit, so a small molecule at a reactor's pressure can be far slower, and a surface far faster. The rates aren't checked against measurements, and an error of 10 kJ/mol changes one 8-fold at 300 °C. The methods share their entropies, whose error can be tenfold too, and isn't in the spread.", "200 °C": {"log10_of_the_rate_per_s": {"ωB97M-V": -12.5, "PBE0-D3(BJ)": -11.1, "r²SCAN-D4": -10.1, "ωB97M(2)": -13.6, "CCSD(T)": -12.6}, "spread_across_methods_in_powers_of_ten": 3.5, "in_ωB97M-V": {"set_by": "the products' parting", "ΔH_kJ_per_mol": 294, "log10_of_the_prefactor_of_exp(−ΔH/RT)_per_s": 19.9}}, "300 °C": {"log10_of_the_rate_per_s": {"ωB97M-V": -6.7, "PBE0-D3(BJ)": -5.5, "r²SCAN-D4": -4.8, "ωB97M(2)": -7.6, "CCSD(T)": -6.8}, "spread_across_methods_in_powers_of_ten": 2.9, "in_ωB97M-V": {"set_by": "the products' parting", "ΔH_kJ_per_mol": 293, "log10_of_the_prefactor_of_exp(−ΔH/RT)_per_s": 20.0}}, "400 °C": {"log10_of_the_rate_per_s": {"ωB97M-V": -2.7, "PBE0-D3(BJ)": -1.6, "r²SCAN-D4": -1.0, "ωB97M(2)": -3.4, "CCSD(T)": -2.7}, "spread_across_methods_in_powers_of_ten": 2.4, "in_ωB97M-V": {"set_by": "the products' parting", "ΔH_kJ_per_mol": 292, "log10_of_the_prefactor_of_exp(−ΔH/RT)_per_s": 20.0}}}, "species": [{"species": "Ge(Me-amd)2", "name": "bis(N,N'-dimethylacetamidinato)germanium", "formula": "C8H18GeN4", "spin": "singlet", "spins_tried": ["singlet", "triplet"], "starts_relaxed": {"by the learned potential": 38, "by DFT, until clearly higher": 3}, "in_PBE0-D3(BJ)": {"bonds_to_the_centre": [{"ligand": "Me-amd", "count": 2, "binds": "by 2 of its 2 possible donor atoms", "distances_Å": {"Ge–N": [1.983, 2.244]}, "sum_of_those_bonds'_orders": 1.03, "ligand's_intrinsic_charge_e": -0.28}], "angles_degrees": {"N–Ge–N": [62, 89, 99, 136]}, "centre's_charge_e": {"intrinsic": 0.56, "Bader": 1.18}, "dipole_moment_D": 2.32, "highest_filled_level_eV": -5.43, "orbital_gap_eV": 5.15, "zero_point_energy_kJ_per_mol": 686.4, "entropy_at_298_K_J_per_mol_K": 583, "strongest_harmonic_infrared_bands_[cm⁻¹,km/mol]": [[1268, 198], [1575, 194], [1625, 604], [2983, 266], [2998, 210]], "atoms_Å": "Ge 0.000 0.000 0.000; C 0.205 -3.124 1.593; N 0.567 -1.784 1.237; C 1.081 -0.945 2.099; C 1.517 -1.304 3.482; N 1.121 0.290 1.610; C 1.689 1.433 2.256; H -0.587 -3.173 2.353; H 1.058 -3.703 1.970; H -0.169 -3.642 0.708; H 2.054 -2.253 3.482; H 0.641 -1.425 4.126; H 2.153 -0.535 3.915; H 2.763 1.314 2.442; H 1.205 1.674 3.210; H 1.571 2.291 1.596; C 1.951 -1.713 -1.806; N 1.421 -0.486 -1.295; C 1.687 0.731 -1.756; C 2.495 0.997 -2.985; N 1.112 1.654 -1.028; C 1.051 3.026 -1.438; H 1.546 -2.532 -1.212; H 3.043 -1.763 -1.721; H 1.683 -1.895 -2.854; H 3.078 0.127 -3.279; H 1.831 1.259 -3.814; H 3.168 1.840 -2.828; H 2.046 3.462 -1.595; H 0.562 3.612 -0.658; H 0.477 3.179 -2.362"}}, {"species": "Ge(Me-amd)", "name": "(N,N'-dimethylacetamidinato)germanium", "formula": "C4H9GeN2", "spin": "doublet", "⟨S²⟩_in_ωB97M-V": 0.755, "spins_tried": ["doublet", "quartet"], "starts_relaxed": {"by the learned potential": 50, "by DFT, until clearly higher": 2}, "in_PBE0-D3(BJ)": {"bonds_to_the_centre": [{"ligand": "Me-amd", "count": 1, "binds": "by 2 of its 2 possible donor atoms", "distances_Å": {"Ge–N": [1.999, 2.0]}, "sum_of_those_bonds'_orders": 1.38, "ligand's_intrinsic_charge_e": -0.21}], "angles_degrees": {"N–Ge–N": [65]}, "centre's_charge_e": {"intrinsic": 0.21, "Bader": 0.62}, "centre's_intrinsic_spin_population": 0.9, "dipole_moment_D": 3.47, "highest_filled_level_eV": -3.95, "orbital_gap_eV": 2.85, "zero_point_energy_kJ_per_mol": 342.1, "entropy_at_298_K_J_per_mol_K": 415, "strongest_harmonic_infrared_bands_[cm⁻¹,km/mol]": [[1112, 42], [1437, 114], [1584, 266], [3005, 193], [3056, 60]], "atoms_Å": "Ge 0.000 0.000 0.000; C -2.753 -1.689 0.208; N -1.465 -1.214 0.615; C -0.820 -1.561 1.720; C -1.286 -2.538 2.738; N 0.335 -0.910 1.748; C 1.337 -1.030 2.762; H -3.537 -1.444 0.932; H -2.768 -2.772 0.042; H -3.023 -1.212 -0.735; H -0.987 -2.228 3.740; H -2.370 -2.645 2.711; H -0.846 -3.522 2.552; H 2.151 -0.339 2.541; H 0.955 -0.772 3.757; H 1.766 -2.037 2.813"}}, {"species": "Me-amd", "name": "the neutral radical of the N,N'-dimethylacetamidinato ligand", "formula": "C4H9N2", "smiles": "C[N]C(C)=NC", "spin": "doublet", "⟨S²⟩_in_ωB97M-V": 0.786}], "notes_on_the_results": {"doubts": ["The DFT code warned of Me-amd in CCSD(T) (reference not lowest), so that method's value is less sure."]}, "run_times": ["search over shapes, conformers and spins, with the learned potential OrbMol-v2, 3 runs (15 to 31 atoms): 58 to 332 s each on 4 vCPUs (AMD EPYC).", "PBE0-D3(BJ) relaxations and vibrations, in the DFT code (31 atoms): 608 s on 16 vCPUs (AMD EPYC).", "single points in four functionals, with PBE0's charges and bond orders, in the DFT code (31 atoms): 209 s on 16 vCPUs (AMD EPYC).", "PBE0-D3(BJ) relaxations and vibrations, in the DFT code (16 atoms): 334 s on 8 vCPUs (AMD EPYC).", "single points in four functionals, with PBE0's charges and bond orders, in the DFT code (16 atoms): 173 s on 8 vCPUs (AMD EPYC).", "PBE0-D3(BJ) relaxations and vibrations, in the DFT code (15 atoms): 69 s on 4 vCPUs (AMD EPYC).", "single points in four functionals, with PBE0's charges and bond orders, in the DFT code (15 atoms): 68 s on 4 vCPUs (AMD EPYC).", "CCSD(T) in a triple-zeta basis, and MP2 in a quadruple-zeta one, in the DFT code (31 atoms): 52 s on one H200.", "CCSD(T) in a triple-zeta basis, and MP2 in a quadruple-zeta one, in the DFT code, in which at least one calculation stopped for want of memory (16 atoms): 144 s on 16 vCPUs (AMD EPYC).", "CCSD(T) in a triple-zeta basis, and MP2 in a quadruple-zeta one, in the DFT code (16 atoms): 629 s on 32 vCPUs (Intel Xeon).", "CCSD(T) in a triple-zeta basis, and MP2 in a quadruple-zeta one, in the DFT code, 2 runs (15 atoms): 464 to 522 s each on 16 vCPUs (AMD EPYC).", "PBE0-D3(BJ) single points of the two unrelaxed fragments, in the DFT code (16 atoms): 18 s on 8 vCPUs (AMD EPYC)."]}